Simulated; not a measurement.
{"formula": "Hg3Se2Cl2", "space_group": "I2_13", "property": "point defect", "of": {"defect": "interstitial H"}, "method": {"name": "r²SCAN+rVV10 supercell at one k-point, searched from several starting structures in PBEsol, corrected for its size, and set against HSE06's band edges", "program": "VASP 6.6.1, with our DFT code for the band edges and the permittivity, and pydefect 0.10.1 for the correction", "known_error": "Hydrogen's levels were 0.07 eV from measured ones on average in eight semiconductors; formation energies were 0.5 eV off for Schottky and Frenkel pairs, nearly all in halides, and a like calculation of neutral oxygen vacancies was 0.8 eV off."}, "notes": ["Charges from +1 to −1 were calculated, in a supercell of 56 atoms whose images lie 12.8 Å apart. There, at one mean-value k-point, away from Γ, VASP relaxed twelve defect structures with PBEsol, and then, with r²SCAN+rVV10, the best at each charge that the defect held. A relaxation stops, often at its first step in the second functional, once it is predicted to gain under 4 meV more in the first or 8 meV in the second, and that gain is counted. One that runs out of steps may have up to 50 meV left. The size correction (after Kumagai and Oba) uses a static permittivity of 14.2.", "Only its likeliest places were calculated, so a lower one may have been missed. Only the nearest neighbours are listed, so longer bonds may be left out. HSE06 often makes so wide a gap too narrow, by a few tenths of an eV or, in the widest, by over 2 eV, so levels may lie further from one edge or both than is given, and one just inside the true gap may be missed. The edges' error also passes into the formation energies of charged states, and of those with a shallow or localised carrier.", "The remaining notes are on the crystal's structure and ground state.", "The gap in r²SCAN+rVV10 is typically 20 to 30% too narrow, by our tests."], "structure": {"cell": {"a": 9.058}, "sites": [["Hg", "12b", 0.3084, 0, 0.25], ["Se", "8a", 0.2768, 0.2768, 0.2768], ["Cl", "8a", 0.0189, 0.0189, 0.0189]], "relaxed_in": "r²SCAN+rVV10", "starting_structure": "a measured one from the Crystallography Open Database"}, "values": {"host_band_gap_eV": 2.89, "stable_charges": [1, -1], "transition_levels": [{"charges": "+1/-1", "above_valence_band_eV": 2.36, "below_conduction_band_eV": 0.52}], "formation_energy_with_fermi_level_at_valence_band_top_eV": {"+1": -0.54, "0": 2.18, "-1": 4.19}, "formation_energy_with_fermi_level_in_mid_gap_eV": 0.91, "growth_for_these_energies": {"favours_the_defect": "most", "chemical_potentials_from_elements_at_0_K_eV": {"H": -0.71}, "in_equilibrium_with": ["H₂ gas at 1000 K and 1 bar"]}, "capture_of_a_carrier": {"charge_before": -1, "captures": "hole", "zero_phonon_line_eV": 2.01, "relaxation_energy_eV": 0.94, "mean_phonon_energy_meV": 23, "huang_rhys_factor": null, "classical_barrier_to_nonradiative_capture_eV": 0.3, "emission_peak_if_radiative_eV": 1.07, "emission_width_at_300_K_eV": 0.54}}, "ground_state": {"method": "r²SCAN+rVV10", "program": "our DFT code", "energy_above_hull_meV_per_atom": 0, "magnetic_order": "none"}, "notes_on_the_results": {"notes": ["Aligned by the mean electrostatic potential, HSE06's valence-band top lies 0.39 eV below r²SCAN+rVV10's, and its conduction-band bottom 0.28 eV above r²SCAN+rVV10's, whose gap is 2.21 eV with the supercell's settings. These values leave out spin–orbit coupling, which narrows the ground state's gap by 0.02 eV. Unless it is said below, a deep level stays put while those edges move, so its depth changes by that edge's shift.", "The level (+1/−1) takes more than one electron at once (negative U), and there the charge 0 lies 0.35 eV higher.", "At a charge of +1, it has 1 Cl at 1.38 Å. At a charge of −1, it has 1 Hg at 1.65 Å, and one Hg atom has moved 1.0 Å off its site.", "At a charge of −1 the defect can capture a hole from the valence-band top, which frees 2.01 eV. The atoms then move, by 20.5 amu^½ Å in mass-weighted distance, and give 0.94 eV to phonons, so the emission peaks at 1.07 eV. Of that relaxation, 0.16 eV is the correction for the cell's size, mostly for the ions' polarisation beyond it. The motion and its forces are only those within the cell. By the forces that set off that motion, the phonons' mean energy is 23 meV, and so the Huang–Rhys factor is 41. That makes the band 0.34 eV wide at half its height in the cold, and 0.54 eV at 300 K. The two states' parabolas cross 0.30 eV up, which is the classical barrier to capture without light. Any error in HSE06's gap passes into these energies. This capture is at the level (0/−1), 2.01 eV above the valence-band top and 0.88 eV below the conduction-band bottom. That isn't among the levels above, since the state at a charge of 0 misses being stable by 0.35 eV where it comes nearest. In that state, with one unpaired electron and 69% of the atoms' spin on one Hg and one Se, it has 1 Se at 1.47 Å. Stiff modes rule the phonons' mean energy, and far softer ones the atoms' motion, so that Huang–Rhys factor can't be trusted. The hole is taken from its band's edge, though by this method it first traps itself in this crystal, by perhaps 0.24 eV, which would lower the zero-phonon line by as much. In our tests in GaN, this method's emission peaks were 0.15 to 0.9 eV too low.", "H₂ is taken as no richer than at 1000 K and 1 bar, and all else is at 0 K. Steam and hydrogen's other gaseous compounds are counted only as solids at 0 K, so in a crystal that hydrogen reduces easily the true formation energy is higher. With the Fermi level less than 0.54 eV above the valence-band top its energy is below zero, so it would form until it had pushed the Fermi level back."]}, "run_times": {"this_property": ["Our DFT code, r²SCAN single point, 2 runs (14 atoms): 10 s (3×3×3 k-mesh) and 23 s (5×5×5 k-mesh) on 4 vCPUs (Intel Xeon).", "Our DFT code, r²SCAN single point with band energies, 2 runs (14 atoms, 3×3×3 k-mesh): 20 s (bands at 9 k-points) and 23 s (bands at 22 k-points) on 4 vCPUs (Intel Xeon).", "Our DFT code, HSE06 single point with band energies (14 atoms, 3×3×3 k-mesh, bands at 1 k-point): 30 s on 16 vCPUs (AMD EPYC).", "Our DFT code, r²SCAN single point with band energies (14 atoms, 4×4×4 k-mesh, bands at 4 k-points): 19 s on 4 vCPUs (Intel Xeon).", "Our DFT code, r²SCAN DFPT Γ-point phonons, permittivity and Born charges with their ground state (14 atoms, 4×4×4 k-mesh, further k-points of its own for the field's response): 45 s on 16 vCPUs (AMD EPYC).", "pydefect, finite-size charge corrections, 18 runs: 2 to 3 s each on 4 vCPUs, summing to 44 s.", "Its runs, timed or not, include those on the perfect crystal, and any on an element, but not those behind its hull of competing phases."]}}